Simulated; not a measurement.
{"formula": "Rb4Te2S5", "space_group": "Cm", "property": "band gap", "method": {"name": "HSE06, without phonons or spin–orbit coupling, but for the values that name the coupling", "program": "dft", "known_error": "In our tests on 150 semiconductors to which it gave 1 to 4 eV, HSE06 missed the measured gap by 0.3 eV on average, and was up to about 1 eV too narrow in ionic ones."}, "notes": ["HSE06's band edges were sought on its k-mesh, at points where the ground state's bands lie at or near their edges, and where its own levels pointed to a narrower gap. So a place that symmetry doesn't fix is usually taken from those bands, and is only rough.", "The change that spin–orbit coupling makes to the gap is from HSE06 made self-consistent with it.", "Coordinates of k are in the reciprocal axes of the conventional cell."], "structure": {"cell": {"a": 11.038, "b": 7.606, "c": 9.058, "beta": 100.9}, "sites": [["Rb", "2a", 0, 0, 0], ["Rb", "2a", 0.0568, 0, 0.5945], ["Rb", "2a", 0.313, 0, 0.3609], ["Rb", "2a", 0.6036, 0, 0.7007], ["Te", "2a", 0.3322, 0, 0.8711], ["Te", "2a", 0.6842, 0, 0.2989], ["S", "2a", 0.7195, 0, 0.0558], ["S", "4b", 0.0519, 0.2586, 0.3091], ["S", "4b", 0.3435, 0.2402, 0.7021]], "relaxed_in": "r²SCAN+rVV10", "starting_structure": "a calculated one from the Alexandria database"}, "values": {"band_gap_eV": 2.18, "gap_type": "indirect", "valence_top_at": "near k = (0, 0.43, 0.5)", "conduction_bottom_at": "zone-boundary point k = (1, 0, 0)", "least_direct_gap_eV": 2.24, "least_direct_gap_at": "zone-boundary point k = (1, 0, 0)", "band_gap_with_spin_orbit_eV": 2.16, "least_direct_gap_with_spin_orbit_eV": 2.24}, "ground_state": {"method": "r²SCAN+rVV10", "program": "dft", "energy_above_hull_meV_per_atom": 62, "band_gap_eV": 1.53, "band_gap_with_spin_orbit_eV": 1.52, "magnetic_order": "none"}, "run_times": {"this_property": ["HSE06 single point with band energies, 2 runs (11 atoms): 24 s (16 k-points, bands at 1 k-point) and 35 s (30 k-points, bands at 5 k-points) on 16 vCPUs.", "HSE06+SOC single point with band energies (11 atoms, 16 k-points, bands at 1 k-point): 3.0 min on 16 vCPUs (AMD EPYC).", "Together these used 63 vCPU-minutes."]}}